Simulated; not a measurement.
{"formula": "FeP4", "space_group": "P2_1/c", "property": "relaxed structure and ground state", "method": {"name": "vdW-DF-cx", "program": "VASP 6.6.1", "in_general": "The crystal is relaxed with density functional theory in VASP, a plane-wave PAW code, using vdW-DF-cx, a nonlocal van der Waals functional, with spin. DFT starts from a learned potential's guess (PET-MAD or PET-OMat) where that lies near the starting structure, and from the starting structure too where the guess goes far. A few collinear magnetic orders are tried wherever a moment survives, and the relaxation keeps the starting symmetry unless such an order lowers it. All this is at 0 K, for perfectly ordered crystals, without zero-point energy, spin–orbit coupling or a Hubbard U. VASP gives the energies, forces and stresses, and our own optimiser moves the atoms and the cell, with the stress corrected for the finite cutoff."}, "values": {"volume_Å3_per_atom": 14.23, "density_g_per_cm3": 4.2, "formation_energy_eV_per_atom": -0.453, "band_gap_eV": 0.9, "least_direct_gap_eV": 0.94, "magnetic_order": "none"}, "structure": {"cell": {"a": 4.595, "b": 13.606, "c": 6.966, "beta": 101.51}, "sites": [["Fe", "2a", 0, 0, 0], ["Fe", "4e", 0.1419, 0.1702, 0.3806], ["P", "4e", 0.0678, 0.7249, 0.8658], ["P", "4e", 0.1932, 0.5542, 0.2503], ["P", "4e", 0.261, 0.6122, 0.6949], ["P", "4e", 0.344, 0.107, 0.1456], ["P", "4e", 0.367, 0.0564, 0.5695], ["P", "4e", 0.4929, 0.2201, 0.9666]], "relaxed_in": "vdW-DF-cx", "starting_structure": "a calculated one from the Materials Project", "before_relaxation": {"space_group": "P2_1/c", "cell": {"a": 4.608, "b": 13.618, "c": 6.985, "beta": 101.53}, "sites": [["Fe", "2a", 0, 0, 0], ["Fe", "4e", 0.1422, 0.1695, 0.3813], ["P", "4e", 0.0733, 0.7249, 0.8643], ["P", "4e", 0.1967, 0.5535, 0.2505], ["P", "4e", 0.264, 0.613, 0.6954], ["P", "4e", 0.3458, 0.1073, 0.1465], ["P", "4e", 0.3687, 0.0559, 0.5707], ["P", "4e", 0.4926, 0.2193, 0.9687]]}}, "notes_on_the_results": {"notes": ["Relaxed FeP₄: space group P2_1/c, 30 atoms in the primitive cell, 14.23 Å³ per atom, 4.20 g/cm³", "Neighbours: Fe1 and Fe2 have 6 P at 2.16 to 2.30 Å [FeP₆ octahedron, angles 77 to 102°]. P1, P2 and P4 have 2 P at 2.18 to 2.25 Å and 2 Fe at 2.21 to 2.30 Å. P3, P5 and P6 have 1 Fe at 2.16 to 2.23 Å and 3 P at 2.18 to 2.29 Å. The shortest Fe–Fe distance is 3.48 Å.", "Formation energy: −0.453 eV per atom, from ferromagnetic bcc Fe (space group Im-3m) and black P (space group Cmce; measured enthalpies usually start from red P or else from white P, which lies higher).", "Magnetism: no moments survive from a start with parallel spins.", "Band gap (vdW-DF-cx): 0.90 eV, indirect, from a point near k = (0.19, 0, −0.41) to a point near k = (0.19, 0, −0.26). At their nearest, the two edges' k-points lie 0.14 Å⁻¹ apart. The least direct gap is 0.94 eV, at a point near k = (0.22, 0, −0.33). Here k is in the reciprocal axes of the conventional cell."]}, "run_times": {"this_calculation": ["The learned potential PET-OMat, first guess at the structure, which DFT may not use (30 atoms): 12 s on 4 vCPUs (AMD EPYC).", "VASP, vdW-DF-cx single point, 2 runs (30 atoms): 91 s (12 k-points, spin-polarised, light settings) and 2.7 min (56 k-points) on 32 vCPUs (AMD EPYC).", "The learned potential PET-OMat, finite-difference Hessian to precondition DFT's relaxation (30 atoms): 11 s on 4 vCPUs (AMD EPYC).", "VASP, vdW-DF-cx relaxation (30 atoms, 12 k-points, 4 steps): 3.8 min on 32 vCPUs (AMD EPYC).", "VASP, vdW-DF-cx single point with band energies (30 atoms, 56 k-points, bands at 157 k-points): 13 min on 32 vCPUs (AMD EPYC).", "Together these used 11 vCPU-hours."]}}